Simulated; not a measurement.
{"formula": "Lu2Mo4O15", "space_group": "P2_1/c", "property": "elastic stiffness", "method": {"name": "r²SCAN, from the stresses under strains of about 1% with the atoms relaxed, at 0 K", "program": "dft", "known_error": "In our tests of r²SCAN on semiconductors and insulators without moments, the bulk modulus was typically 6% from the measured one (167 crystals), and the shear modulus 4%, mostly too high (57)."}, "notes": ["The constants are the independent ones, in Voigt's notation, with x along a and y in the plane of a and b.", "The first three moduli are a polycrystal's, as Hill's means of Reuss's and Voigt's bounds, and they give the sound speeds and the Debye temperature. The hydrostatic bulk modulus is a single crystal's, in the limit of zero pressure. The minimum conductivity is Cahill's estimate of what vibrations alone would carry in the same solid fully disordered, at high temperature, and isn't the crystal's.", "An elastically stable crystal can still have unstable vibrations.", "The remaining notes are on the crystal's structure and ground state.", "In a wide-gap oxide of Ti, V, Nb, Ta, Mo or W, the gap in r²SCAN is typically 0 to 15% below the measured edge of absorption, by our tests."], "values": {"bulk_modulus_GPa": 51.0, "shear_modulus_GPa": 31.7, "young_modulus_GPa": 78.8, "poisson_ratio": 0.24, "elastically_stable": true, "elastic_constants_GPa": {"C11": 86.1, "C12": 31.8, "C13": 23.4, "C22": 116, "C23": 48.2, "C33": 76.0, "C44": 43.0, "C55": 27.6, "C66": 37.0, "C15": -11.8, "C25": -7.0, "C35": -5.0, "C46": -6.3}, "density_g_per_cm3": 5.0, "hydrostatic_bulk_modulus_GPa": 48.1, "bulk_modulus_bounds_GPa": [48.1, 53.9], "shear_modulus_bounds_GPa": [30.3, 33.2], "universal_anisotropy_index": 0.6, "bulk_over_shear_modulus": 1.61, "young_moduli_along_x_y_z_GPa": [72.2, 81.9, 54.6], "linear_compressibilities_along_x_y_z_per_TPa": [8.98, 2.77, 9.04], "longitudinal_sound_speed_km_per_s": 4.32, "transverse_sound_speed_km_per_s": 2.52, "mean_sound_speed_km_per_s": 2.79, "debye_temperature_K": 334, "minimum_lattice_thermal_conductivity_W_per_m_K": 0.84}, "structure": {"cell": {"a": 6.743, "b": 9.487, "c": 10.467, "beta": 105}, "sites": [["Lu", "4e", 0.2894, 0.0225, 0.7249], ["Mo", "4e", 0.1196, 0.0969, 0.1568], ["Mo", "4e", 0.4211, 0.7432, 0.9902], ["O", "2a", 0, 0, 0], ["O", "4e", 0.0493, 0.0295, 0.2944], ["O", "4e", 0.1125, 0.2198, 0.6472], ["O", "4e", 0.256, 0.6353, 0.3825], ["O", "4e", 0.2808, 0.6524, 0.0845], ["O", "4e", 0.3793, 0.0559, 0.1835], ["O", "4e", 0.3779, 0.1657, 0.8993], ["O", "4e", 0.475, 0.1242, 0.603]], "relaxed_in": "r²SCAN", "starting_structure": "a calculated one from the Materials Project"}, "ground_state": {"method": "r²SCAN", "program": "dft", "energy_above_hull_meV_per_atom": 0, "magnetic_order": "none"}, "run_times": {"this_property": ["r²SCAN relaxation in a fixed cell for the elastic constants, 4 runs (42 atoms, 36 k-points): from 31 s (5 steps) to 2.9 min (7 steps) on 16 vCPUs, summing to 5.0 min.", "r²SCAN relaxation in a fixed cell for the elastic constants, 2 runs (42 atoms, 36 k-points, 6 steps): 4 to 5 s each on one H100 GPU.", "r²SCAN relaxation in a fixed cell for the elastic constants, 3 runs (42 atoms, 36 k-points): from 71 s (3 steps) to 3.1 min (6 steps) on 4 vCPUs (Intel Xeon), summing to 6.9 min.", "Together these used 1.8 vCPU-hours and 10 s of an H100."]}}